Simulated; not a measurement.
{"formula": "Ba2ErBiO6", "space_group": "C2/m", "property": "refractive index and optical absorption", "method": {"name": "r²SCAN by independent particles, moved to HSE06's gap, without excitons, local fields, phonons or spin–orbit coupling", "program": "our DFT code", "known_error": "We have no test with 4f electrons held in the core, and in our tests on 54 other crystals with direct gaps over 1.2 eV, it missed the refractive index measured below the gap by 3% on average."}, "notes": ["If p, d or f levels of Bi form a band edge, spin–orbit coupling mixes them, which can brighten a weak or forbidden transition, though not one that parity forbids. The 4f electrons of Er are held in the core, so every transition from or to them is missing, and the real crystal can absorb light below these onsets.", "The onsets share the error of HSE06's gap. In our tests on six semiconductors with 4f electrons in the core, HSE06's gap was narrower than the measured one, mostly an edge of absorption, by 0.35 eV on average and by up to 0.6.", "The remaining notes are on the crystal's structure and ground state.", "Er is calculated as trivalent, with its 4f electrons held in the core, so their moment and levels are left out. Its PAW file is pslibrary's, regenerated with an added f projector that was set by agreement with VASP.", "The gap in r²SCAN is usually too narrow, but the 4f levels that are left out, above all Pr's and Tb's, can really lie inside a wide gap, and make the real one narrower still.", "The ground state's values with spin–orbit coupling are our DFT code's without it, plus the changes that VASP finds in r²SCAN, since our DFT code can't add it with our PAW files that hold 4f electrons in the core."], "structure": {"cell": {"a": 10.467, "b": 6.043, "c": 6.07, "beta": 125.38}, "sites": [["Ba", "4i", 0.2496, 0, 0.7478], ["Er", "2a", 0, 0, 0], ["Bi", "2d", 0, 0.5, 0.5], ["O", "4i", 0.2562, 0, 0.2102], ["O", "8j", 0.024, 0.2554, 0.2807]], "relaxed_in": "r²SCAN", "starting_structure": "a calculated one, made by putting other elements into a structure from the Materials Project or the Crystallography Open Database and relaxing it with the learned potential PET-OMat"}, "values": {"refractive_index_at_long_wavelengths": 2.03, "electronic_permittivity": 4.11, "refractive_index_at_589_nm": 2.08, "refractive_index_at_589_nm_by_polarisation": {"along b": 2.08, "perpendicular to the bc plane": 2.08, "along c": 2.09}, "birefringence_at_long_wavelengths": 0.011, "birefringence_at_589_nm": 0.012, "abbe_number": 26, "onset_of_direct_absorption_at_1_per_μm_eV": 4.04, "onset_above_band_gap_eV": 0.37, "onset_of_direct_absorption_at_10_per_μm_eV": 4.41, "direct_absorption_at_589_nm_per_μm": 0, "efficiency_of_an_ideal_solar_cell_0.5_μm_thick_by_direct_absorption_percent": 0.1}, "ground_state": {"method": "r²SCAN", "program": "our DFT code", "energy_above_hull_meV_per_atom": 0, "magnetic_order_without_4f_moments": "none"}, "notes_on_the_results": {"notes": ["Every transition is moved up by 1.01 eV, which makes the least direct gap 3.69 eV, as in HSE06. The band gap in HSE06 is 3.66 eV, and without phonons nothing is absorbed between the two.", "The transition across r²SCAN's least direct gap, at Γ, is forbidden or nearly so: its Kane energy 2|p|²/m is under 0.01 eV. The first transition at that point whose mean Kane energy is 1 eV or more lies 0.38 eV higher.", "Direct absorption that is under 1 per μm, but can still matter in a thick piece, begins at the least direct gap of 3.69 eV.", "The polarisations' onsets lie close together: their spread, from where one reaches 1 per μm to where all do, is 0.02 eV.", "Up to 11 eV, the mean ε₂, smoothed by 0.1 eV, has peaks of 4.2 at 4.8 eV and 6.7 at 8.0 eV."]}, "run_times": {"this_property": ["Our DFT code, HSE06 single point with band energies (10 atoms, 4×4×4 k-mesh, bands at 1 k-point): 33 s on 16 vCPUs (Intel Xeon 6975P-C).", "Our DFT code, r²SCAN single point with independent-particle optics (10 atoms, 5×5×5 k-mesh, 89 bands, k·p interpolation between the k-points): 51 s on 4 vCPUs (Intel Xeon).", "Our DFT code, r²SCAN single point with independent-particle optics (10 atoms, 5×5×5 k-mesh, 1 k-point for the optics, 32 empty bands): 20 s on 4 vCPUs (Intel Xeon).", "Together these used 14 vCPU-minutes."]}}